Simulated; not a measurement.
{"formula": "Sr2Cu(HSeO3)2(SeO3)2", "space_group": "P-1", "property": "lattice thermal conductivity", "of": {"temperature_K": 300}, "method": {"name": "the phonons' Boltzmann equation with three-phonon, four-phonon and isotope scattering but none by spins, and wave-like tunnelling between branches, on forces from r²SCAN", "program": "The DFT code, and phono3py 4.13, with our own scripts for the force constants, the four-phonon rates and the isotopes' scattering", "known_error": "In our test of r²SCAN near 300 K on 44 crystals that are bonded in three dimensions, it lay typically 13% above single crystals' measured values and 50% above polycrystals', and one in ten was off by a factor of 2. None of those was a metal or a magnet, or held hydrogen. Our first tests had four-phonon rates from the quartic constants alone. With this record's method, on r²SCAN's or r²SCAN+rVV10's forces from the DFT code, 68 crystals' conductivities near 300 K lay a median of 12% above their measured values, and missed them by a factor of 1.3 on average. Most of those have no molecular ion."}, "notes": ["The crystal is taken as perfectly ordered, and any mixing of its elements on one kind of site, as in a solid solution, would usually lower the conductivity, and greatly if their masses differ widely.", "The conductivity is a mean over directions, for the perfect lattice as it is at 0 K, whether or not that survives to this temperature.", "The force constants were fitted to the forces in 70 randomly displaced supercells, with Born charges found by perturbation theory with PBEsol+U, on the crystal as relaxed in that, with a U of 7 eV on Cu.", "The forces are those of the antiferromagnetic state that was calculated, at 0 K. Heat that the spins carry is left out, and so is their scattering of phonons. That scattering would lower the lattice's part, above all where the spins are disordered. In our test at 300 K, MnF₂, MnO and MnTe, and NiO and Fe₂O₃ with a U, came out at 0.7 to 1.4 times their measured conductivities, but Cr₂O₃ at 3.4 times.", "The strongest bonds set the cubic forces' share, which says little of a loosely held atom.", "The carriers' medians are weighted by the heat that each mode carries, and that of the free path needn't be the product of the other two. These medians follow whichever modes still carry the heat, so more scattering can raise them.", "Branches are counted from the lowest at each wavevector.", "The phonons' mesh has 315 wavevectors, and a listed mode's share of the heat is that of all its equivalent wavevectors together. The modes nearest Γ also stand for the longer waves that the mesh misses, so their shares, and those of the lowest frequencies, depend on the mesh.", "Tunnelling between branches is in the conductivity, and is left out of the shares of the heat and of the medians.", "Hydrogen's zero-point motion is large, and its effect on the force constants is left out. In our test, r²SCAN gave LiH 1.5 times its measured conductivity, and NaH 3 times a pressed pellet's.", "An element's sites are numbered in the order in which the structure lists them.", "The heat capacity and the diffusivity too are the vibrations' alone.", "Wavevectors q are in the reciprocal axes of the conventional cell.", "The remaining notes are on the crystal's structure and ground state.", "r²SCAN can choose the wrong magnetic order, or give one to a crystal that really has none."], "caution": "The crystal's structure or ground state is in some doubt; see the notes after the results.", "structure": {"cell": {"a": 5.269, "b": 6.997, "c": 9.157, "alpha": 66.76, "beta": 75.6, "gamma": 80.44}, "sites": [["Sr", "2i", 0.1692, 0.1913, 0.5586], ["Cu", "1a", 0, 0, 0], ["H", "2i", 0.3691, 0.5966, 0.2423], ["Se", "2i", 0.1959, 0.5458, 0.778], ["Se", "2i", 0.3997, 0.0352, 0.185], ["O", "2i", 0.1277, 0.5301, 0.6147], ["O", "2i", 0.1323, 0.7952, 0.7549], ["O", "2i", 0.2034, 0.8689, 0.1708], ["O", "2i", 0.3058, 0.1117, 0.8374], ["O", "2i", 0.3361, 0.9625, 0.3877], ["O", "2i", 0.4459, 0.4514, 0.2787]], "relaxed_in": "r²SCAN", "starting_structure": "a calculated one from the Materials Project"}, "values": {"conductivity_W_per_m_K": 2.1, "conductivity_by_axis_W_per_m_K": {"a": 2.6, "b": 2.0, "c": 1.9}, "principal_conductivities_W_per_m_K": [1.6, 2.1, 2.7], "isotopically_pure_conductivity_W_per_m_K": 2.1, "conductivity_in_100_nm_grains_W_per_m_K": 1.6, "conductivity_by_axis_within_one_100_nm_grain_W_per_m_K": {"a": 2.1, "b": 1.5, "c": 1.4}, "frequency_below_which_heat_is_carried_in_100_nm_grains_cm-1": {"50%": 47, "90%": 208}, "percent_of_heat_by_the_lowest_three_branches_in_100_nm_grains": 67, "lattice_thermal_diffusivity_mm2_per_s": 1.0, "isochoric_heat_capacity_MJ_per_m3_K": 2.1, "heat_carriers": {"median_free_path_nm": 24, "median_speed_km_per_s": 2.2, "median_lifetime_ps": 9.3, "percent_of_heat_capacity_that_carries_half_the_heat": 0.71}, "frequency_below_which_heat_is_carried_cm-1": {"50%": 38, "90%": 151}, "percent_of_heat_by_frequency_cm-1": {"0 to 50": 65, "50 to 100": 19, "100 to 150": 6, "150 to 200": 2, "200 to 250": 2, "250 to 300": 1, "300 to 350": 1, "over 350": 4}, "percent_of_heat_by_branch": {"1": 27, "2": 29, "3": 20, "4": 3, "5": 2, "6": 1, "7 to 63": 18}, "modes_that_carry_the_most_heat": [{"branch": 2, "at": "q = (0, 1/7, 1/7)", "equivalent_wavevectors": 2, "frequency_cm-1": 19, "speed_km_per_s": 2.6, "lifetime_ps": 68, "percent_of_heat": 3.7}, {"branch": 3, "at": "q = (1/9, 0, 0)", "equivalent_wavevectors": 2, "frequency_cm-1": 36, "speed_km_per_s": 4.4, "lifetime_ps": 17, "percent_of_heat": 2.7}, {"branch": 2, "at": "q = (1/9, 0, 0)", "equivalent_wavevectors": 2, "frequency_cm-1": 19, "speed_km_per_s": 2.5, "lifetime_ps": 45, "percent_of_heat": 2.4}, {"branch": 1, "at": "q = (0, 1/7, 1/7)", "equivalent_wavevectors": 2, "frequency_cm-1": 17, "speed_km_per_s": 2.7, "lifetime_ps": 40, "percent_of_heat": 2.4}, {"branch": 3, "at": "q = (0, 1/7, 1/7)", "equivalent_wavevectors": 2, "frequency_cm-1": 28, "speed_km_per_s": 3.9, "lifetime_ps": 17, "percent_of_heat": 2.2}, {"branch": 2, "at": "q = (0, 1/7, −2/35)", "equivalent_wavevectors": 2, "frequency_cm-1": 20, "speed_km_per_s": 2.7, "lifetime_ps": 33, "percent_of_heat": 2.1}, {"branch": 3, "at": "q = (0, 0, 1/5)", "equivalent_wavevectors": 2, "frequency_cm-1": 31, "speed_km_per_s": 3.5, "lifetime_ps": 18, "percent_of_heat": 2.0}, {"branch": 3, "at": "q = (0, 1/7, −2/35)", "equivalent_wavevectors": 2, "frequency_cm-1": 32, "speed_km_per_s": 3.7, "lifetime_ps": 15, "percent_of_heat": 1.9}], "heat_capacity_weighted_anharmonic_linewidth_percent_of_frequency": 2.6, "cubic_forces_at_classical_thermal_displacements_percent_of_harmonic": 17, "four_phonon_percent_of_heat_carrying_phonons_scattering": 6, "tunnelling_percent_of_conductivity": 12}, "ground_state": {"method": "r²SCAN", "program": "dft", "energy_above_hull_meV_per_atom": 0, "magnetic_order": "antiferromagnetic"}, "notes_on_the_results": {"notes": ["The isotopes' scattering is by Tamura's formula, with each atom's density of modes from our own sum over 15,873 wavevectors, in place of phono3py's widths.", "The four-phonon rates are our own sum of the golden rule. Beside the quartic constants, their amplitude has the cubic ones in second order, which cancel much of the quartic term where stiff bonds swing.", "Resonances, which the three-phonon rates already count, are subtracted from the four-phonon ones, and a rate that then falls below zero is set to zero.", "The direction of the lowest principal value lies 25° from the normal to a and b.", "The mean conductivity may not be converged, since in the relaxation-time approximation it changes by 11% between a coarser mesh of phonons and this one.", "The value along a is rough, since in the relaxation-time approximation it changes by 20% between a coarser mesh of phonons and this one.", "The conductivity would be 6% higher without four-phonon scattering, and unchanged in the relaxation-time approximation.", "Our own correction for the longest sound waves, which phono3py's mesh samples poorly, gives 15% of the conductivity.", "The grains' walls are taken to scatter every phonon. The conductivity in grains includes 0.26 W/(m K) of tunnelling, which was calculated again with the walls' scattering added to the modes' widths. The values by axis within one grain include tunnelling.", "Tunnelling isn't calculated again for the mean values without four-phonon scattering and with one isotope of each element, but is held at 0.26 W/(m K).", "By the fitted force constants, the lowest optical mode at Γ is 76 cm⁻¹, moving the atoms mostly along a, with 48% of its kinetic energy on Se (42% on Se1), 41% on O (16% on O2) and 11% on Sr; and the lowest mode of the waves that double the cell, at q = (0, 0, 1/2), is 25 cm⁻¹, moving the atoms mostly along b, with 41% of its kinetic energy on Se (23% on Se1 and 18% on Se2), 32% on Sr and 27% on O. Under 40 cm⁻¹ the fit can be off by tens of cm⁻¹, and can hide a weak instability. A mode can be low because its atoms are heavy, so these shares needn't show which atom is held most loosely.", "A separate calculation of its harmonic spectrum, by frozen waves, found no imaginary mode at its own wavevectors.", "The remaining notes are on the crystal's structure and ground state.", "Learned potentials relaxed some other structures of this formula and put them higher, and DFT didn't calculate them, so one may still be lower.", "Without a U, the gap in r²SCAN of a compound with moments on an open d shell can be several times too narrow."]}, "run_times": {"this_property": ["Drawing of randomly displaced supercells: 7 s on 4 vCPUs (AMD EPYC).", "r²SCAN single point, 74 runs (spin-polarised): from 36 s (126 atoms, 6 k-points) to 3.8 min (210 atoms, 4 k-points) on 16 vCPUs, summing to 1.8 h.", "PBEsol+U single point, 3 runs (42 atoms, spin-polarised): from 12 s (18 k-points) to 55 s (80 k-points) on 16 vCPUs (AMD EPYC), summing to 83 s.", "PBEsol+U search for the lowest filling of the orbitals (42 atoms, 6 k-points, spin-polarised, light settings): 45 s on 4 vCPUs (AMD EPYC).", "PBEsol+U relaxation (42 atoms, 18 k-points, spin-polarised, 10 steps): 50 s on 16 vCPUs (AMD EPYC).", "PBEsol+U single point with band energies, 3 runs (42 atoms, 80 k-points, spin-polarised): from 48 s (bands at 30 k-points) to 1.8 min (bands at 104 k-points) on 16 vCPUs (AMD EPYC), summing to 3.8 min.", "PBEsol+U DFPT permittivity and Born charges with their ground state (42 atoms, 30 k-points, further k-points of its own for the field's response, spin-polarised): 1.7 min on 16 vCPUs (AMD EPYC).", "phono3py and our own script, phonon Boltzmann transport with three-phonon scattering and randomly sampled four-phonon processes, after a fit of force constants to given forces (21 atoms, 315 three-phonon q-points): 39 min on 16 vCPUs (AMD EPYC).", "Together these used 42 vCPU-hours."]}}